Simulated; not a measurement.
{"formula": "Cs2TlRuOF5", "space_group": "I4mm", "property": "relaxed structure and formation energy", "method": {"name": "r²SCAN", "program": "our DFT code", "known_error": "On oxides and halides in our tests, it missed measured formation enthalpies by 0.07 eV per atom and volumes by 1% on average. Its competing phases and elements may have used any of our builds. Put on one zero, their energies agreed within 0.13 meV per atom in nine of ten, but about one magnetic run in fifty ended in another state."}, "notes": ["A learned potential took the relaxation's first steps, and DFT finished it. No distortion of lower symmetry was looked for, except any that an order of spins or orbitals brings, so the crystal may be unstable against one.", "The values with spin–orbit coupling rest on a further run, with no atom moved and the spins started along c. All the others leave it out. In our tests on six compounds, our DFT code and VASP differed by 0.01 eV per atom on average in the coupling's effect on the formation energy.", "The hull is built from a list of measured and predicted phases of these elements, in the same method. Most of those were relaxed by a learned potential and then loosely by DFT, which in a few left the potential's cell as it was.", "In our tests the cohesive energies of 22 transition metals missed by 0.4 eV per atom on average, and a compound carries its elements' errors in proportion.", "Without spin–orbit coupling, which lowers free atoms of Tl, Pb, Bi and Po, the cohesive energy is too high.", "A label such as F1 counts that element's sites, in the structure's order.", "Our list of phases has no other structure of this formula, so none was compared.", "Its gap is called direct or indirect in the zone of the magnetic cell, which is twice as large as the crystal's primitive cell and folds its bands.", "With spin–orbit coupling a gap in r²SCAN is usually too narrow, so it needn't be nearer the real one than the gap without.", "The magnetic orders were compared without spin–orbit coupling, which is strong on Ru, and can change which is lowest.", "r²SCAN can choose the wrong magnetic order, or give one to a crystal that really has none."], "caution": "Some of these results are doubtful; see the notes after them.", "values": {"formation_energy_eV_per_atom": -2.289, "energy_above_hull_meV_per_atom": 16, "cohesive_energy_eV_per_atom": 3.99, "band_gap_eV": 1.57, "gap_is_direct": false, "least_direct_gap_eV": 1.59, "density_g_per_cm3": 5.71, "volume_Å3_per_atom": 19.83, "magnetic_order": "antiferromagnetic", "kind_of_order_is_decided_in_this_method": true, "net_moment_μB_per_formula_unit": 0.0, "formation_energy_with_spin_orbit_eV_per_atom": -2.271, "band_gap_with_spin_orbit_eV": 1.47, "dimensions_of_bonding": 3, "is_polar": true, "nearest_neighbours_Å": {"Ru–O": 1.78, "Ru–F": 2.01, "Tl–O": 2.64, "Cs–F": 3.28}, "neighbours": {"Cs": "10 F (8 at 3.28 and 2 at 3.31 Å) and 2 O at 3.32 Å [distorted CsF₁₀O₂ cuboctahedron]", "Tl": "1 O at 2.64 Å and 5 F (4 at 2.65 and 1 at 2.69 Å) [TlOF₅ octahedron]", "Ru": "1 O at 1.78 Å and 5 F (4 at 2.01 and 1 at 2.04 Å) [RuOF₅ octahedron, uneven bonds, angles 87 to 93°]", "O": "1 Ru at 1.78 Å, 1 Tl at 2.64 Å (Ru–O–Tl 180°) and 4 Cs at 3.32 Å", "F1": "1 Ru at 2.04 Å, 1 Tl at 2.69 Å (Ru–F–Tl 180°) and 4 Cs at 3.31 Å", "F2": "1 Ru at 2.01 Å, 1 Tl at 2.65 Å (Ru–F–Tl 178°) and 4 Cs at 3.28 Å"}, "shortest_distances_of_other_pairs_Å": {"Cs–Ru": 3.94, "Cs–Tl": 3.98}, "lowest_mixture_of_other_formulas": [{"formula": "Cs2RuF6", "space_group": "P-3m1", "share_of_atoms": 0.45, "formation_energy_eV_per_atom": -2.616, "structure_is_by_analogy": true}, {"formula": "Cs3TlF4", "space_group": "R3m", "share_of_atoms": 0.267, "formation_energy_eV_per_atom": -2.619, "structure_is_by_analogy": true}, {"formula": "RuO2", "space_group": "P4_2/mnm", "share_of_atoms": 0.15, "formation_energy_eV_per_atom": -1.193, "structure_is_from": "the Materials Project"}, {"formula": "TlF", "space_group": "Pbcm", "share_of_atoms": 0.133, "formation_energy_eV_per_atom": -1.882, "structure_is_from": "the Materials Project"}], "energy_above_that_mixture_meV_per_atom": 16}, "structure": {"cell": {"a": 6.584, "c": 9.148}, "sites": [["Cs", "4b", 0, 0.5, 0], ["Tl", "2a", 0, 0, 0.2451], ["Ru", "2a", 0, 0, 0.7625], ["O", "2a", 0, 0, 0.9568], ["F", "2a", 0, 0, 0.5391], ["F", "8c", 0.215, 0.215, 0.7501]], "relaxed_in": "r²SCAN", "before_relaxation": {"source": "a calculated one from the Open Quantum Materials Database", "space_group": "I4mm", "cell": {"a": 6.436, "c": 8.94}, "sites": [["Cs", "4b", 0, 0.5, 0], ["Tl", "2a", 0, 0, 0.2457], ["Ru", "2a", 0, 0, 0.76], ["O", "2a", 0, 0, 0.9621], ["F", "2a", 0, 0, 0.5317], ["F", "8c", 0.2206, 0.2206, 0.7477]]}}, "notes_on_the_results": {"notes": ["The lowest orders that were compared lie within 1 meV per magnetic atom of each other, so in this method the crystal would order only below about 10 K, if at all, unless other pairs of spins couple more strongly.", "Through its 1 O and 5 F, Tl shares corners with 6 Ru. Through its 1 O and 5 F, Ru shares corners with 6 Tl. That count leaves out Cs.", "The formation energy is relative to bcc Cs, hcp Tl, hcp Ru, O₂ molecules and F₂ molecules.", "Without a U, the gap in r²SCAN of a compound with moments on an open d shell can be several times too narrow."]}, "run_times": {"relaxation_and_ground_state": ["The learned potential PET-MAD, first guess at the structure, which DFT may not use (10 atoms): 12 s on 4 vCPUs (AMD EPYC).", "Our DFT code, r²SCAN single point, 9 runs: from 7 s (10 atoms, 3×3×3 k-mesh, light settings) to 31 s (20 atoms, 32 k-points, spin-polarised, light settings) on 4 vCPUs (Intel Xeon), summing to 2.8 min.", "Our DFT code, r²SCAN single point (20 atoms, 96 k-points, spin-polarised): 24 s on 16 vCPUs (Intel Xeon).", "Our DFT code, r²SCAN relaxation (10 atoms, 75 k-points, spin-polarised, 6 steps): 52 s on 4 vCPUs (Intel Xeon).", "Our DFT code, r²SCAN single point with band energies, 3 runs (20 atoms, spin-polarised): from 12 s (3×3×3 k-mesh, bands at 13 k-points) to 41 s (96 k-points, bands at 59 k-points) on 16 vCPUs (Intel Xeon), summing to 82 s.", "Our DFT code, r²SCAN+SOC single point with band energies, 2 runs (20 atoms, 3×3×3 k-mesh): 46 s (with a search for the band edges over many further k-points) and 51 s (bands at 13 k-points) on 16 vCPUs (Intel Xeon).", "Together these used 70 vCPU-minutes."]}}